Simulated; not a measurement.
{"material": "amorphous B₀.₉Si₀.₁O₁.₁₃N₀.₂₈ on GaAs", "family": "amorphous insulators on silicon, germanium and other cubic channels", "design": {"channel": "GaAs", "host": "B", "guest": "Si", "share": 0.1, "nitrogen": 0.2}, "what": "one periodic stack of amorphous B₀.₉Si₀.₁O₁.₁₃N₀.₂₈ and GaAs(001), with two interfaces", "formula": "Ga48As40B64N22O89Si7", "method": "A stack is periodic, with two abrupt interfaces on GaAs(001), and has no native oxide, interlayer, hydrogen or fixed charge. Both of the channel's faces end in Ga. The insulator has just enough extra anions to take the electrons of the faces' cut bonds. The insulator was melted and quenched between the faces by the learned potential PET-MAD, with every mass set to 25 u, under restraints that keep the channel whole, its back bonds free of anions, the anions apart and the film unpolarised. Then r²SCAN relaxed it for up to about eight steps at one k-point, with the channel's inner planes held, and lined up the two sides by the potentials at their atoms. The insulator's edges are medians over 6 cells of the glass alone, which PET-MAD quenched and r²SCAN relaxed. They are from PBE0 with 1/ε∞ of exact exchange, in one snapshot of PET-MAD's zero-point and 300 K vibrations. The channel's edges are HSE06's at r²SCAN's lattice, with the valence edge raised as spin–orbit coupling raises r²SCAN's. The code is our DFT code, but for the channel's lattice and spin–orbit shift and the glass's ε∞, which are VASP's.", "check_against_measurements": {"summary": "This method failed its check, against internal photoemission from one group on 12 channels and photoemission from seven groups on silicon. Between channels, a change in the insulator's conduction edge over the channel's valence edge was 0.68 eV off (root mean square), where 0.5 was allowed and predicting no change gives 0.70. A change of insulator was 0.69 eV off for electrons, against 0.64, and 0.87 for holes, against 0.92. Without silica, both were about twice as far off as predicting no change. Against internal photoemission, the conduction edges of insulators other than silica lay 0.5 eV too low on silicon, on average, and 0.5 eV too high on germanium. Barriers for holes were 0.7 eV too high on average, and Al₂O₃'s and HfO₂'s on silicon 0.9 to 2.3 eV too high. Nine of the alloy channels weren't compared, SiGe among them. The channel's gap, which the barrier for electrons subtracts, is unchecked, as are the density, the permittivity and the bonds.", "properties": {}}, "caveats": ["The potential feels no long-range field, and it sets where the ions near the interface end up, and so the interface's dipole. Melting eight pairs again in r²SCAN moved their mean barriers by up to 0.7 eV, and the standard errors leave that out.", "A stack has a gap if r²SCAN gives it over 0.3 eV at its one k-point. The others are averaged in, and the mean is unsound if they are the majority.", "By our own rule, a cell is partly crystallised if its cations' strongest Bragg peak is over half a perfect crystal's. Glassy ones have 0.15 to 0.4 of it, and some lie between.", "The hybrid's gaps of these glasses can miss those of real films by about 2 eV either way. Silica's is 9.9 eV against a measured 8.9 (Afanas'ev and Stesmans, 2000)."], "this_stack": {"electron_barrier_ev": 4.284, "hole_barrier_ev": 2.953, "r2scan_gap_at_one_k_point_ev": 0.055}, "mean_of_all_stacks": {"electron_barrier_ev": 4.217, "hole_barrier_ev": 3.019, "percent_with_a_gap": 50.0}, "partly_crystallised": false, "strongest_bragg_peak_of_the_cations": 0.148, "mean_atom_of_the_channel_faces": {"bonds_to_insulator_anions": 1.812, "bonds_to_insulator_cations": 0.125, "bonds_along_the_face": 0.125, "share_with_under_four_bonds": 0.062}, "largest_force_left_ev_angstrom": 0.049, "quench_ps": 13.8, "structure_from_learned_potential": {"lattice_angstrom": [[11.336, 0.0, 0.0], [0.0, 11.336, 0.0], [0.0, 0.0, 35.011]], "sites_fractional": [["Ga", 0.9794, 0.9815, 0.4046], ["Ga", 0.2856, 0.2443, 0.4132], ["Ga", 0.9958, 0.4806, 0.4053], ["Ga", 0.299, 0.8013, 0.4012], ["Ga", 0.4602, 0.9515, 0.4064], ["Ga", 0.7748, 0.293, 0.4078], ["Ga", 0.5277, 0.5597, 0.4048], ["Ga", 0.7441, 0.7457, 0.3962], ["As", 0.1389, 0.3648, 0.3687], ["As", 0.3813, 0.118, 0.3667], ["As", 0.1275, 0.88, 0.3649], ["As", 0.3801, 0.6401, 0.3604], ["As", 0.6246, 0.3902, 0.368], ["As", 0.8714, 0.1318, 0.3673], ["As", 0.6236, 0.8849, 0.3626], ["As", 0.8855, 0.6213, 0.3624], ["Ga", 0.0055, 0.25, 0.3267], ["Ga", 0.2499, 0.006, 0.3247], ["Ga", 0.005, 0.7519, 0.324], ["Ga", 0.2519, 0.4994, 0.3261], ["Ga", 0.5039, 0.2546, 0.3275], ["Ga", 0.7529, 0.008, 0.3246], ["Ga", 0.5072, 0.7564, 0.3217], ["Ga", 0.7515, 0.5003, 0.3245], ["As", 0.125, 0.125, 0.2833], ["As", 0.375, 0.375, 0.2833], ["As", 0.125, 0.625, 0.2833], ["As", 0.375, 0.875, 0.2833], ["As", 0.625, 0.125, 0.2833], ["As", 0.875, 0.375, 0.2833], ["As", 0.625, 0.625, 0.2833], ["As", 0.875, 0.875, 0.2833], ["Ga", 0.0, 0.0, 0.2429], ["Ga", 0.25, 0.25, 0.2429], ["Ga", 0.0, 0.5, 0.2429], ["Ga", 0.25, 0.75, 0.2429], ["Ga", 0.5, 0.0, 0.2429], ["Ga", 0.75, 0.25, 0.2429], ["Ga", 0.5, 0.5, 0.2429], ["Ga", 0.75, 0.75, 0.2429], ["As", 0.125, 0.375, 0.2024], ["As", 0.375, 0.125, 0.2024], ["As", 0.125, 0.875, 0.2024], ["As", 0.375, 0.625, 0.2024], ["As", 0.625, 0.375, 0.2024], ["As", 0.875, 0.125, 0.2024], ["As", 0.625, 0.875, 0.2024], ["As", 0.875, 0.625, 0.2024], ["Ga", 0.0, 0.25, 0.1619], ["Ga", 0.25, 0.0, 0.1619], ["Ga", 0.0, 0.75, 0.1619], ["Ga", 0.25, 0.5, 0.1619], ["Ga", 0.5, 0.25, 0.1619], ["Ga", 0.75, 0.0, 0.1619], ["Ga", 0.5, 0.75, 0.1619], ["Ga", 0.75, 0.5, 0.1619], ["As", 0.125, 0.125, 0.1214], ["As", 0.375, 0.375, 0.1214], ["As", 0.125, 0.625, 0.1214], ["As", 0.375, 0.875, 0.1214], ["As", 0.625, 0.125, 0.1214], ["As", 0.875, 0.375, 0.1214], ["As", 0.625, 0.625, 0.1214], ["As", 0.875, 0.875, 0.1214], ["Ga", 0.9993, 0.9997, 0.0813], ["Ga", 0.2526, 0.2489, 0.0817], ["Ga", 0.0017, 0.5006, 0.0828], ["Ga", 0.2507, 0.7552, 0.0813], ["Ga", 0.5017, 0.9949, 0.0817], ["Ga", 0.7473, 0.251, 0.0818], ["Ga", 0.4989, 0.4977, 0.0816], ["Ga", 0.7557, 0.7504, 0.0803], ["As", 0.1396, 0.3882, 0.0429], ["As", 0.3812, 0.1227, 0.0403], ["As", 0.122, 0.8752, 0.0386], ["As", 0.3786, 0.6301, 0.0436], ["As", 0.6236, 0.3736, 0.0408], ["As", 0.8822, 0.1356, 0.0415], ["As", 0.6312, 0.8817, 0.0389], ["As", 0.8795, 0.6191, 0.0415], ["Ga", 0.9795, 0.3055, 0.0098], ["Ga", 0.2255, 0.0292, 0.0044], ["Ga", 0.0273, 0.7134, 0.0014], ["Ga", 0.2447, 0.531, 0.0004], ["Ga", 0.5126, 0.2419, 0.9993], ["Ga", 0.7388, 0.0343, 0.0021], ["Ga", 0.5385, 0.7108, 0.0072], ["Ga", 0.7561, 0.4919, 0.0002], ["O", 0.5744, 0.5737, 0.7644], ["O", 0.3393, 0.8147, 0.702], ["B", 0.5803, 0.3353, 0.8923], ["O", 0.08, 0.5602, 0.4432], ["O", 0.7979, 0.9469, 0.5487], ["O", 0.1661, 0.7381, 0.5288], ["B", 0.464, 0.7798, 0.9226], ["Si", 0.9394, 0.5382, 0.6475], ["O", 0.3924, 0.3649, 0.4222], ["O", 0.5375, 0.1333, 0.5049], ["B", 0.6241, 0.5411, 0.73], ["B", 0.6846, 0.201, 0.9388], ["B", 0.6374, 0.4015, 0.5522], ["O", 0.2805, 0.1729, 0.7019], ["B", 0.5166, 0.9342, 0.8817], ["N", 0.2481, 0.699, 0.4443], ["Si", 0.128, 0.1991, 0.9357], ["B", 0.2249, 0.8468, 0.7091], ["O", 0.4694, 0.7887, 0.8214], ["B", 0.9421, 0.4436, 0.7856], ["B", 0.8488, 0.4474, 0.5296], ["B", 0.9239, 0.799, 0.6465], ["B", 0.0742, 0.4259, 0.5196], ["N", 0.8891, 0.6766, 0.6378], ["B", 0.6284, 0.2788, 0.6839], ["B", 0.7985, 0.4729, 0.5922], ["B", 0.7809, 0.6794, 0.6163], ["B", 0.3321, 0.6218, 0.8171], ["B", 0.4832, 0.3231, 0.7308], ["B", 0.8851, 0.6307, 0.4967], ["B", 0.9628, 0.0608, 0.4789], ["O", 0.1344, 0.5309, 0.5266], ["B", 0.4122, 0.2818, 0.7782], ["N", 0.598, 0.2207, 0.9096], ["N", 0.4439, 0.2091, 0.7454], ["N", 0.7485, 0.3224, 0.6838], ["O", 0.8918, 0.4855, 0.6875], ["B", 0.4002, 0.4339, 0.6173], ["O", 0.8062, 0.9587, 0.9584], ["B", 0.5673, 0.0343, 0.4832], ["B", 0.9761, 0.8651, 0.8179], ["O", 0.2199, 0.9147, 0.5767], ["O", 0.7017, 0.7662, 0.6945], ["O", 0.8864, 0.1485, 0.4681], ["B", 0.9057, 0.0012, 0.548], ["O", 0.0449, 0.9416, 0.838], ["O", 0.6585, 0.9656, 0.4976], ["B", 0.0052, 0.9778, 0.6126], ["B", 0.3063, 0.9637, 0.5996], ["B", 0.8784, 0.8737, 0.9577], ["B", 0.3522, 0.2771, 0.5715], ["B", 0.6124, 0.6487, 0.9478], ["Si", 0.0842, 0.2326, 0.7788], ["O", 0.2848, 0.9915, 0.6366], ["N", 0.8647, 0.3827, 0.9794], ["O", 0.0814, 0.0353, 0.6363], ["O", 0.6268, 0.4313, 0.9097], ["N", 0.7255, 0.5729, 0.6028], ["N", 0.6484, 0.1555, 0.6824], ["O", 0.5811, 0.9413, 0.8491], ["B", 0.9478, 0.119, 0.7334], ["O", 0.6245, 0.9482, 0.6813], ["B", 0.0913, 0.6428, 0.5258], ["O", 0.4352, 0.1535, 0.8703], ["B", 0.5673, 0.8582, 0.8204], ["B", 0.6691, 0.5326, 0.8917], ["B", 0.4827, 0.5082, 0.779], ["O", 0.2277, 0.8769, 0.8107], ["O", 0.6579, 0.6354, 0.9119], ["B", 0.6071, 0.8305, 0.6811], ["O", 0.0333, 0.0134, 0.4521], ["B", 0.3377, 0.6249, 0.4503], ["B", 0.2199, 0.269, 0.7169], ["O", 0.2473, 0.6503, 0.7914], ["O", 0.2544, 0.1945, 0.4617], ["O", 0.8264, 0.6839, 0.7867], ["O", 0.8588, 0.8907, 0.816], ["O", 0.2052, 0.2728, 0.7562], ["O", 0.9688, 0.021, 0.5158], ["Si", 0.1699, 0.7698, 0.7853], ["B", 0.8025, 0.8288, 0.705], ["B", 0.7905, 0.4304, 0.6991], ["B", 0.5733, 0.056, 0.686], ["N", 0.4562, 0.3952, 0.764], ["B", 0.3155, 0.6288, 0.6179], ["O", 0.1279, 0.3325, 0.5043], ["B", 0.4677, 0.8978, 0.5588], ["N", 0.4402, 0.8307, 0.8886], ["B", 0.3913, 0.1433, 0.714], ["O", 0.9972, 0.2416, 0.9537], ["B", 0.122, 0.671, 0.4443], ["O", 0.9581, 0.0322, 0.582], ["B", 0.443, 0.2524, 0.8478], ["B", 0.3259, 0.337, 0.9578], ["O", 0.3467, 0.4466, 0.9714], ["O", 0.6403, 0.6578, 0.422], ["Si", 0.2649, 0.7946, 0.5555], ["O", 0.9988, 0.3483, 0.7741], ["O", 0.9504, 0.7898, 0.9588], ["O", 0.384, 0.25, 0.8144], ["O", 0.1096, 0.2281, 0.8253], ["O", 0.5649, 0.4912, 0.565], ["O", 0.347, 0.3923, 0.489], ["B", 0.7738, 0.1907, 0.6906], ["N", 0.7224, 0.5283, 0.8563], ["O", 0.3107, 0.5091, 0.6098], ["B", 0.619, 0.2102, 0.5187], ["O", 0.4217, 0.5477, 0.8103], ["O", 0.5586, 0.6916, 0.5831], ["B", 0.4092, 0.7633, 0.8541], ["O", 0.161, 0.9211, 0.6867], ["O", 0.8851, 0.3911, 0.4263], ["O", 0.2149, 0.3091, 0.9437], ["O", 0.8703, 0.8504, 0.4213], ["N", 0.1819, 0.361, 0.6929], ["Si", 0.7832, 0.8221, 0.7836], ["O", 0.4219, 0.9677, 0.5875], ["N", 0.6512, 0.6071, 0.9832], ["B", 0.7729, 0.4834, 0.8276], ["O", 0.8562, 0.7017, 0.4667], ["O", 0.6456, 0.843, 0.7922], ["O", 0.9744, 0.6663, 0.5207], ["O", 0.2129, 0.056, 0.8454], ["O", 0.0842, 0.5279, 0.6541], ["O", 0.1389, 0.6277, 0.9791], ["O", 0.6485, 0.1516, 0.9741], ["B", 0.135, 0.4429, 0.6737], ["N", 0.4286, 0.5517, 0.4515], ["O", 0.7308, 0.4897, 0.7283], ["O", 0.7053, 0.2342, 0.4508], ["O", 0.7308, 0.7865, 0.6064], ["N", 0.3036, 0.2308, 0.5424], ["B", 0.3888, 0.428, 0.4549], ["O", 0.5106, 0.3455, 0.8602], ["N", 0.5086, 0.7305, 0.9528], ["O", 0.4112, 0.2522, 0.9594], ["O", 0.8932, 0.8492, 0.6805], ["B", 0.6133, 0.5845, 0.5839], ["O", 0.3995, 0.3203, 0.603], ["O", 0.3926, 0.8311, 0.5364], ["O", 0.5785, 0.3081, 0.5375], ["N", 0.7643, 0.4073, 0.5585], ["O", 0.7389, 0.1909, 0.5152], ["O", 0.3356, 0.6683, 0.6541], ["Si", 0.2611, 0.2791, 0.4988], ["O", 0.5112, 0.7749, 0.6661], ["N", 0.029, 0.1092, 0.7608], ["B", 0.3953, 0.7558, 0.6733], ["B", 0.1628, 0.9577, 0.8308], ["O", 0.8292, 0.4274, 0.8013], ["N", 0.8642, 0.1375, 0.7087], ["O", 0.1154, 0.1782, 0.8908], ["O", 0.9815, 0.859, 0.6192], ["O", 0.9018, 0.4548, 0.6117], ["O", 0.8154, 0.536, 0.5047], ["B", 0.1451, 0.1544, 0.8532], ["O", 0.1703, 0.8046, 0.741], ["O", 0.4912, 0.475, 0.6394], ["O", 0.5107, 0.009, 0.4513], ["B", 0.1758, 0.9837, 0.6537], ["O", 0.9911, 0.5536, 0.7847], ["B", 0.9457, 0.664, 0.7901], ["O", 0.9605, 0.41, 0.5315], ["B", 0.6307, 0.7907, 0.5841], ["B", 0.8804, 0.292, 0.9522], ["B", 0.6864, 0.9377, 0.5345], ["O", 0.1623, 0.0843, 0.961], ["B", 0.5183, 0.1313, 0.8975], ["O", 0.7981, 0.2321, 0.9315], ["B", 0.7782, 0.1908, 0.4778], ["O", 0.0476, 0.7676, 0.4453], ["O", 0.292, 0.7031, 0.5893], ["B", 0.5233, 0.4639, 0.6764], ["N", 0.0252, 0.7594, 0.8001], ["O", 0.5582, 0.5586, 0.6971], ["B", 0.9274, 0.7739, 0.4457], ["O", 0.5271, 0.0161, 0.9098], ["N", 0.5243, 0.3472, 0.6935], ["N", 0.597, 0.8869, 0.5597], ["O", 0.8157, 0.8679, 0.7415], ["O", 0.4551, 0.0627, 0.6942], ["O", 0.3303, 0.6754, 0.8536]]}, "structure_after_r2scan": {"lattice_angstrom": [[11.336, 0.0, 0.0], [0.0, 11.336, 0.0], [0.0, 0.0, 35.011]], "sites_fractional": [["Ga", 0.971, 0.9676, 0.4067], ["Ga", 0.2767, 0.2398, 0.4094], ["Ga", 0.9914, 0.474, 0.4039], ["Ga", 0.2927, 0.7935, 0.4016], ["Ga", 0.4513, 0.9407, 0.4047], ["Ga", 0.7702, 0.281, 0.4061], ["Ga", 0.5179, 0.5455, 0.4049], ["Ga", 0.7368, 0.7373, 0.3965], ["As", 0.1348, 0.3606, 0.3659], ["As", 0.379, 0.1132, 0.3644], ["As", 0.1227, 0.8747, 0.3653], ["As", 0.3736, 0.6328, 0.3596], ["As", 0.6204, 0.3842, 0.3666], ["As", 0.871, 0.1224, 0.367], ["As", 0.62, 0.8811, 0.3619], ["As", 0.881, 0.6165, 0.3615], ["Ga", 0.0007, 0.2453, 0.3262], ["Ga", 0.2459, 0.0007, 0.3245], ["Ga", 0.0016, 0.7489, 0.3242], ["Ga", 0.248, 0.4957, 0.3252], ["Ga", 0.5002, 0.251, 0.3266], ["Ga", 0.7505, 0.0039, 0.3243], ["Ga", 0.5033, 0.7518, 0.3223], ["Ga", 0.7471, 0.4967, 0.3242], ["As", 0.125, 0.125, 0.2833], ["As", 0.375, 0.375, 0.2833], ["As", 0.125, 0.625, 0.2833], ["As", 0.375, 0.875, 0.2833], ["As", 0.625, 0.125, 0.2833], ["As", 0.875, 0.375, 0.2833], ["As", 0.625, 0.625, 0.2833], ["As", 0.875, 0.875, 0.2833], ["Ga", 0.0, 0.0, 0.2429], ["Ga", 0.25, 0.25, 0.2429], ["Ga", 0.0, 0.5, 0.2429], ["Ga", 0.25, 0.75, 0.2429], ["Ga", 0.5, 0.0, 0.2429], ["Ga", 0.75, 0.25, 0.2429], ["Ga", 0.5, 0.5, 0.2429], ["Ga", 0.75, 0.75, 0.2429], ["As", 0.125, 0.375, 0.2024], ["As", 0.375, 0.125, 0.2024], ["As", 0.125, 0.875, 0.2024], ["As", 0.375, 0.625, 0.2024], ["As", 0.625, 0.375, 0.2024], ["As", 0.875, 0.125, 0.2024], ["As", 0.625, 0.875, 0.2024], ["As", 0.875, 0.625, 0.2024], ["Ga", 0.0, 0.25, 0.1619], ["Ga", 0.25, 0.0, 0.1619], ["Ga", 0.0, 0.75, 0.1619], ["Ga", 0.25, 0.5, 0.1619], ["Ga", 0.5, 0.25, 0.1619], ["Ga", 0.75, 0.0, 0.1619], ["Ga", 0.5, 0.75, 0.1619], ["Ga", 0.75, 0.5, 0.1619], ["As", 0.125, 0.125, 0.1214], ["As", 0.375, 0.375, 0.1214], ["As", 0.125, 0.625, 0.1214], ["As", 0.375, 0.875, 0.1214], ["As", 0.625, 0.125, 0.1214], ["As", 0.875, 0.375, 0.1214], ["As", 0.625, 0.625, 0.1214], ["As", 0.875, 0.875, 0.1214], ["Ga", 0.9982, 0.0004, 0.0813], ["Ga", 0.2509, 0.2502, 0.0814], ["Ga", 0.9994, 0.5026, 0.0825], ["Ga", 0.2505, 0.7545, 0.0814], ["Ga", 0.5005, 0.9954, 0.0813], ["Ga", 0.7445, 0.2529, 0.0816], ["Ga", 0.4977, 0.4982, 0.0813], ["Ga", 0.7532, 0.752, 0.08], ["As", 0.1361, 0.3891, 0.0424], ["As", 0.3777, 0.122, 0.0399], ["As", 0.1187, 0.872, 0.0389], ["As", 0.3767, 0.6294, 0.0428], ["As", 0.6191, 0.3731, 0.0397], ["As", 0.878, 0.135, 0.0418], ["As", 0.6266, 0.8794, 0.0377], ["As", 0.8741, 0.6192, 0.0405], ["Ga", 0.9726, 0.3061, 0.0108], ["Ga", 0.2218, 0.0252, 0.0048], ["Ga", 0.0233, 0.713, 0.0008], ["Ga", 0.2402, 0.5313, 0.9995], ["Ga", 0.5073, 0.2394, 0.9981], ["Ga", 0.7341, 0.0339, 0.0025], ["Ga", 0.5357, 0.7083, 0.0049], ["Ga", 0.7496, 0.4927, 0.9985], ["O", 0.4999, 0.5463, 0.7651], ["O", 0.3106, 0.7679, 0.7012], ["B", 0.5616, 0.3069, 0.8898], ["O", 0.0845, 0.5463, 0.4399], ["O", 0.7678, 0.9199, 0.5488], ["O", 0.133, 0.7198, 0.5247], ["B", 0.4457, 0.7667, 0.9207], ["Si", 0.8969, 0.5012, 0.6506], ["O", 0.3873, 0.3541, 0.4202], ["O", 0.5152, 0.1124, 0.5043], ["B", 0.5495, 0.52, 0.7304], ["B", 0.6779, 0.1917, 0.9378], ["B", 0.6063, 0.3836, 0.5504], ["O", 0.2427, 0.1206, 0.7043], ["B", 0.5152, 0.9067, 0.8778], ["N", 0.2437, 0.6934, 0.4448], ["Si", 0.1176, 0.1976, 0.9392], ["B", 0.2071, 0.8212, 0.71], ["O", 0.4325, 0.7702, 0.8181], ["B", 0.9331, 0.4491, 0.7838], ["B", 0.8217, 0.4247, 0.5292], ["B", 0.8993, 0.7637, 0.6424], ["B", 0.0445, 0.4068, 0.519], ["N", 0.8629, 0.6408, 0.6358], ["B", 0.5664, 0.2571, 0.6851], ["B", 0.7622, 0.4423, 0.5939], ["B", 0.7506, 0.6454, 0.6165], ["B", 0.2854, 0.6042, 0.8212], ["B", 0.4255, 0.2924, 0.7337], ["B", 0.8618, 0.6013, 0.4929], ["B", 0.9375, 0.0444, 0.4794], ["O", 0.1049, 0.5118, 0.5254], ["B", 0.3697, 0.2414, 0.7817], ["N", 0.5925, 0.1959, 0.9076], ["N", 0.4022, 0.1738, 0.7479], ["N", 0.683, 0.3103, 0.6831], ["O", 0.8314, 0.4657, 0.69], ["B", 0.3598, 0.404, 0.6133], ["O", 0.8055, 0.9623, 0.9588], ["B", 0.5479, 0.0151, 0.4826], ["B", 0.9313, 0.8712, 0.8101], ["O", 0.1922, 0.8942, 0.5731], ["O", 0.6678, 0.7442, 0.6868], ["O", 0.8635, 0.1298, 0.465], ["B", 0.8739, 0.9766, 0.5483], ["O", 0.9963, 0.95, 0.8308], ["O", 0.6288, 0.9382, 0.4977], ["B", 0.9803, 0.9417, 0.6109], ["B", 0.2798, 0.9345, 0.5973], ["B", 0.8762, 0.8764, 0.958], ["B", 0.315, 0.2538, 0.5651], ["B", 0.5947, 0.6358, 0.9441], ["Si", 0.0334, 0.222, 0.7832], ["O", 0.2594, 0.9565, 0.6347], ["N", 0.8587, 0.3818, 0.9794], ["O", 0.0553, 0.9974, 0.6353], ["O", 0.6039, 0.4084, 0.9051], ["N", 0.6881, 0.5396, 0.6062], ["N", 0.5959, 0.136, 0.6802], ["O", 0.5669, 0.9104, 0.843], ["B", 0.8723, 0.1334, 0.7334], ["O", 0.5903, 0.927, 0.6734], ["B", 0.0602, 0.623, 0.5239], ["O", 0.4305, 0.1105, 0.8714], ["B", 0.5341, 0.834, 0.8141], ["B", 0.6392, 0.5109, 0.8866], ["B", 0.4168, 0.475, 0.7819], ["O", 0.186, 0.8644, 0.8187], ["O", 0.6258, 0.6136, 0.9072], ["B", 0.5723, 0.8085, 0.6743], ["O", 0.0162, 0.9961, 0.4548], ["B", 0.3313, 0.6164, 0.4512], ["B", 0.1712, 0.2074, 0.7203], ["O", 0.2, 0.6406, 0.7968], ["O", 0.225, 0.1874, 0.455], ["O", 0.7916, 0.6809, 0.7788], ["O", 0.8136, 0.8927, 0.8061], ["O", 0.1548, 0.1981, 0.7593], ["O", 0.9326, 0.0066, 0.5161], ["Si", 0.1365, 0.7661, 0.7883], ["B", 0.7668, 0.8093, 0.6974], ["B", 0.7242, 0.418, 0.6995], ["B", 0.5336, 0.0275, 0.6843], ["N", 0.3951, 0.3598, 0.7676], ["B", 0.2788, 0.6009, 0.6134], ["O", 0.0937, 0.3181, 0.4994], ["B", 0.4397, 0.8629, 0.557], ["N", 0.427, 0.8149, 0.8858], ["B", 0.3541, 0.1007, 0.7176], ["O", 0.9857, 0.2327, 0.957], ["B", 0.119, 0.659, 0.4434], ["O", 0.929, 0.0018, 0.5822], ["B", 0.4211, 0.2098, 0.8491], ["B", 0.3187, 0.3358, 0.9589], ["O", 0.3424, 0.4469, 0.9704], ["O", 0.6259, 0.6519, 0.4192], ["Si", 0.2322, 0.7713, 0.5526], ["O", 0.0116, 0.3642, 0.7785], ["O", 0.9464, 0.7912, 0.9584], ["O", 0.3509, 0.2026, 0.818], ["O", 0.0616, 0.2054, 0.8287], ["O", 0.53, 0.4634, 0.5668], ["O", 0.311, 0.3844, 0.484], ["B", 0.7171, 0.1822, 0.6861], ["N", 0.6875, 0.5111, 0.8501], ["O", 0.2755, 0.4827, 0.6035], ["B", 0.5947, 0.1942, 0.5155], ["O", 0.3582, 0.5139, 0.8137], ["O", 0.5244, 0.6628, 0.5854], ["B", 0.3818, 0.7487, 0.8529], ["O", 0.1389, 0.8853, 0.6855], ["O", 0.8812, 0.3804, 0.4228], ["O", 0.2036, 0.3064, 0.9491], ["O", 0.8613, 0.8342, 0.4216], ["N", 0.1255, 0.2994, 0.6978], ["Si", 0.741, 0.8158, 0.7748], ["O", 0.3956, 0.9355, 0.5852], ["N", 0.6457, 0.6054, 0.9792], ["B", 0.7517, 0.4693, 0.8237], ["O", 0.8476, 0.6663, 0.4599], ["O", 0.6012, 0.8205, 0.7828], ["O", 0.9424, 0.6434, 0.5187], ["O", 0.1658, 0.0394, 0.8545], ["O", 0.0372, 0.4751, 0.6604], ["O", 0.1343, 0.6278, 0.9781], ["O", 0.6422, 0.1479, 0.974], ["B", 0.0813, 0.3851, 0.6796], ["N", 0.4191, 0.5388, 0.451], ["O", 0.6609, 0.4789, 0.7272], ["O", 0.69, 0.2282, 0.4475], ["O", 0.7058, 0.7524, 0.604], ["N", 0.2712, 0.2094, 0.5348], ["B", 0.3713, 0.4174, 0.4528], ["O", 0.4848, 0.3082, 0.8592], ["N", 0.4924, 0.7206, 0.9511], ["O", 0.4052, 0.2518, 0.9583], ["O", 0.8631, 0.8213, 0.6748], ["B", 0.5771, 0.555, 0.5872], ["O", 0.3606, 0.2923, 0.5974], ["O", 0.3634, 0.7983, 0.5344], ["O", 0.5517, 0.2955, 0.5312], ["N", 0.7327, 0.3915, 0.557], ["O", 0.7146, 0.1742, 0.5116], ["O", 0.3043, 0.6374, 0.6493], ["Si", 0.2279, 0.2679, 0.4933], ["O", 0.4753, 0.7533, 0.6603], ["N", 0.9242, 0.1404, 0.7667], ["B", 0.3637, 0.7215, 0.6697], ["B", 0.117, 0.9501, 0.8342], ["O", 0.8214, 0.4216, 0.7987], ["N", 0.8181, 0.1311, 0.7], ["O", 0.0996, 0.1919, 0.8942], ["O", 0.9609, 0.8206, 0.6152], ["O", 0.8609, 0.4164, 0.6146], ["O", 0.7935, 0.5054, 0.5002], ["B", 0.1079, 0.1453, 0.8582], ["O", 0.1655, 0.8108, 0.7463], ["O", 0.4434, 0.4369, 0.6392], ["O", 0.5033, 0.0038, 0.4477], ["B", 0.1511, 0.9473, 0.6524], ["O", 0.964, 0.5621, 0.7764], ["B", 0.9111, 0.6682, 0.7829], ["O", 0.934, 0.3894, 0.5337], ["B", 0.6017, 0.7581, 0.5837], ["B", 0.8707, 0.2883, 0.9534], ["B", 0.657, 0.9077, 0.5345], ["O", 0.1552, 0.0787, 0.9618], ["B", 0.5227, 0.0977, 0.8964], ["O", 0.7888, 0.232, 0.9316], ["B", 0.7571, 0.1773, 0.4749], ["O", 0.0385, 0.7506, 0.4438], ["O", 0.2465, 0.6786, 0.5866], ["B", 0.4585, 0.435, 0.6776], ["N", 0.9853, 0.7651, 0.7945], ["O", 0.4811, 0.5344, 0.6978], ["B", 0.9188, 0.7505, 0.4438], ["O", 0.5479, 0.9829, 0.9064], ["N", 0.4616, 0.3206, 0.6961], ["N", 0.5688, 0.8504, 0.5579], ["O", 0.7706, 0.8613, 0.7326], ["O", 0.4217, 0.0204, 0.6985], ["O", 0.3007, 0.6634, 0.8562]]}, "definitions": "The barrier for holes is the channel's valence edge less the insulator's, and that for electrons is the insulator's conduction edge less the channel's. By our own rule, the glass's valence edge passes over one filled level for every 20 anions, which in oxides usually puts it 0.2 to 0.7 eV under the highest, and with nitrogen can put it further. Its conduction edge passes over up to as many empty levels that are spread over fewer than ten atoms.", "run_times": ["r²SCAN and HSE06 on the channel's crystal in our DFT code (8 atoms): 46 s on 16 vCPUs (Intel Xeon).", "melt, quench and vibrations of the glass with PET-MAD, 6 runs (135 atoms): 2,641 to 3,472 s each on 4 vCPUs (AMD EPYC).", "r²SCAN relaxation of the glass in our DFT code, 6 runs (135 atoms): 165 to 1,477 s each on 16 vCPUs (AMD EPYC, Intel Xeon).", "levels of the glass in our DFT code, once with HSE06 and twice with dielectric-dependent PBE0, 6 runs (135 atoms): 257 to 889 s each on 16 vCPUs (AMD EPYC, Intel Xeon).", "melt and quench of the insulator on the channel with PET-MAD, 10 runs (270 atoms): 627 to 1,609 s each on 16 vCPUs (AMD EPYC, Intel Xeon).", "r²SCAN relaxation of the stack in our DFT code, 10 runs (270 atoms): 295 to 1,028 s each on 16 vCPUs (AMD EPYC, Intel Xeon)."]}